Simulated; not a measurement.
{"formula": "C16H14N2NiO5", "space_group": "P-1", "property": "magnetic ground state among collinear orders", "method": {"name": "r²SCAN+rVV10", "program": "dft", "known_error": "On insulators without a U in our tests, it told rightly whether a magnet has a net moment or is an antiferromagnet in 124 of 135, missed measured ordered moments by 0.4 μB on average, and gave an order to 9 of 22 that really have none. Its competing phases and elements may have used any of our builds. Put on one zero, their energies agreed within 0.13 meV per atom in nine of ten, but about one magnetic run in fifty ended in another state."}, "notes": ["The moments are spins alone, and a site's is that within a sphere whose radius is about 0.4 of its atom's shortest bond.", "A label such as N1 counts that element's sites, in the structure's order.", "Without a U, the gap in r²SCAN+rVV10 of a compound with moments on an open d shell can be several times too narrow."], "caution": "Some of these results are doubtful; see the notes after them.", "values": {"magnetic_order": "antiferromagnetic", "kind_of_order_is_decided_in_this_method": false, "net_moment_μB_per_formula_unit": 0.0, "site_moments_μB": {"N1": [0.04, -0.04], "N2": [0.04, -0.04], "Ni": [1.64, -1.64], "O1": [0.04, -0.04], "O2": [0.04, -0.04], "O4": [0.04, -0.04]}, "list_of_orders": [{"order": "spins opposed in all of the Ni–Ni pairs at 5.20 Å, all at 7.39 Å, none at 7.66 Å and all at 8.15 Å", "energy_meV_per_magnetic_atom": -0.4}, {"order": "spins opposed in all of the Ni–Ni pairs at 5.20 Å, all at 7.39 Å, all at 7.66 Å and none at 8.15 Å", "energy_meV_per_magnetic_atom": -0.4}, {"order": "spins opposed in all of the Ni–Ni pairs at 5.20 Å, all at 7.39 Å, all at 7.66 Å and all at 8.15 Å", "energy_meV_per_magnetic_atom": -0.4}, {"order": "spins opposed in all of the Ni–Ni pairs at 5.20 Å, all at 7.39 Å, none at 7.66 Å and none at 8.15 Å", "energy_meV_per_magnetic_atom": -0.4}, {"order": "the ground state's order (spins opposed in all of the Ni–Ni pairs at 5.20 Å, none at 7.39 Å, all at 7.66 Å and all at 8.15 Å)", "energy_meV_per_magnetic_atom": -0.4}, {"order": "parallel spins", "energy_meV_per_magnetic_atom": 0}]}, "structure": {"cell": {"a": 7.387, "b": 10.018, "c": 10.213, "alpha": 96.27, "beta": 106.23, "gamma": 101.58}, "sites": [["N", "2i", 0.0148, 0.305, 0.1304], ["N", "2i", 0.3896, 0.3887, 0.2774], ["H", "2i", 0.0287, 0.2441, 0.7976], ["H", "2i", 0.0885, 0.097, 0.5872], ["H", "2i", 0.1787, 0.0989, 0.955], ["H", "2i", 0.1746, 0.4088, 0.5325], ["H", "2i", 0.2039, 0.8725, 0.5433], ["H", "2i", 0.224, 0.8496, 0.9834], ["H", "2i", 0.2605, 0.1296, 0.754], ["H", "2i", 0.3154, 0.8328, 0.3409], ["H", "2i", 0.3172, 0.4387, 0.9351], ["H", "2i", 0.3602, 0.0267, 0.5401], ["H", "2i", 0.3462, 0.6552, 0.6441], ["H", "2i", 0.3903, 0.1127, 0.0591], ["H", "2i", 0.3632, 0.2312, 0.5474], ["H", "2i", 0.4473, 0.6944, 0.0279], ["Ni", "2i", 0.2159, 0.1944, 0.206], ["C", "2i", 0.0246, 0.9536, 0.7143], ["C", "2i", 0.0287, 0.4609, 0.8363], ["C", "2i", 0.0591, 0.6813, 0.2224], ["C", "2i", 0.0857, 0.4417, 0.1836], ["C", "2i", 0.17, 0.0481, 0.6671], ["C", "2i", 0.1709, 0.7396, 0.9433], ["C", "2i", 0.2255, 0.5113, 0.916], ["C", "2i", 0.2505, 0.724, 0.2984], ["C", "2i", 0.287, 0.4867, 0.2618], ["C", "2i", 0.2963, 0.6504, 0.9686], ["C", "2i", 0.2948, 0.9706, 0.6082], ["C", "2i", 0.3275, 0.4357, 0.5915], ["C", "2i", 0.3698, 0.6276, 0.3203], ["C", "2i", 0.4224, 0.5731, 0.6533], ["C", "2i", 0.4319, 0.3358, 0.602], ["C", "2i", 0.4524, 0.9349, 0.7203], ["O", "2i", 0.0067, 0.0089, 0.1721], ["O", "2i", 0.0705, 0.1619, 0.3594], ["O", "2i", 0.2874, 0.1643, 0.0279], ["O", "2i", 0.4214, 0.1122, 0.3209], ["O", "2i", 0.4464, 0.9508, 0.8421]], "relaxed_in": "r²SCAN+rVV10", "starting_structure": "a measured one from the Crystallography Open Database"}, "ground_state": {"method": "r²SCAN+rVV10", "program": "dft", "energy_above_hull_meV_per_atom": 148}, "notes_on_the_results": {"notes": ["By their coarse meshes of k-points, the list's energies can be several meV off.", "The lowest orders that were compared lie within 1 meV per magnetic atom of each other, so in this method the crystal would order only below about 10 K, if at all, unless other pairs of spins couple more strongly.", "Its volume ends 6% smaller than in the measured structure from which it began. The calculation leaves out thermal and zero-point expansion.", "The magnetic order is undecided, since the lowest states are too close to rank with confidence. One of them has a net moment of 2.0 μB per formula unit, and the values are for another. Spins are opposed in all of the Ni–Ni pairs at 5.20 Å and in none at 7.39 Å. The spins form alternating (001) layers, 4.0 to 5.7 Å apart.", "This is the lowest state found from 17 collinear starts. The list's distances and energies, per Ni, are from rougher runs with fewer k-points, on the structure relaxed from parallel spins. With the full k-points, and relaxed only where that promised a gain, this state lies 0.4 meV per Ni below parallel spins. Relaxing this order promised next to no gain, so its structure is the one to which the parallel start relaxed. The list leaves out further states, from −0.4 up."]}}